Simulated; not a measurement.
{"formula": "CdTe", "space_group": "P4_2/mnm", "property": "effective masses", "method": {"name": "r²SCAN+rVV10 without spin–orbit coupling or phonons, as the bare bands' conductivity masses, averaged over each edge's carriers at 300 K", "program": "The DFT code and BoltzTraP2 26.3.1", "known_error": "In our tests against HSE06 with spin–orbit coupling, r²SCAN's mean masses were 8% off for the electrons of 12 semiconductors and 13% off for the holes of nine, which were mostly too light."}, "notes": ["A carrier's mass is the harmonic mean over directions.", "The distance to the next band is the least at one k-point, among the states within 0.1 eV of the edge.", "Spin–orbit coupling on its heavy atoms can change the masses markedly.", "Spin–orbit coupling splits a degenerate valence top, and can make the holes' density-of-states mass lighter.", "The remaining notes are on the crystal's structure and ground state.", "The gap in r²SCAN+rVV10 is typically 20 to 30% too narrow, by our tests.", "With spin–orbit coupling a gap in r²SCAN+rVV10 is usually too narrow, so it needn't be nearer the real one than the gap without."], "structure": {"cell": {"a": 7.908, "c": 4.658}, "sites": [["Cd", "4f", 0.1742, 0.1742, 0], ["Te", "4g", 0.1871, 0.8129, 0]], "relaxed_in": "r²SCAN+rVV10", "starting_structure": "a calculated one from the Alexandria database"}, "values": {"electron_mass_mₑ": 0.11, "electron_masses_by_direction_mₑ": {"in the ab plane": 0.12, "along c": 0.1}, "electron_density_of_states_mass_mₑ": 0.11, "effective_density_of_conduction_states_at_300_K_per_cm3": 9.1e+17, "conduction_bottom_at": "Γ", "distance_to_the_next_conduction_band_eV": 1.02, "hole_mass_mₑ": 0.96, "hole_masses_by_direction_mₑ": {"in the ab plane": 0.92, "along c": 1.0}, "hole_density_of_states_mass_mₑ": 1.6, "effective_density_of_valence_states_at_300_K_per_cm3": 5.2e+19, "valence_top_at": "Γ", "distance_to_the_next_valence_band_eV": 0.0}, "measured": ["Measured on CdTe (zincblende, F-43m): electron mass 0.1 m_e.", "Measured on CdTe (F-43m): electron mass 0.11 m_e (density-of-states).", "Measured on CdTe (zincblende, F-43m): electron mass 0.1 m_e (300 K).", "Measured on CdTe (F-43m): electron mass 0.11 m_e (298 K).", "Measured on CdTe (phase not stated): electron mass 0.096 m_e (zone-centre band edge, estimated for 0 K).", "Measured on CdTe (F-43m): hole mass 0.72 mₑ (of the heavy hole).", "Measured on CdTe (zincblende, F-43m): hole mass 0.66 m_e (77 K).", "Measured on CdTe (F-43m): hole mass 0.72 m_e.", "Measured on CdTe (zincblende, F-43m): hole mass 0.63 m_e (300 K).", "Measured on CdTe (F-43m): hole mass 0.63 m_e.", "Measured on CdTe (zincblende, F-43m): hole mass 0.66 m_e."], "ground_state": {"method": "r²SCAN+rVV10", "program": "dft", "energy_above_hull_meV_per_atom": 55, "magnetic_order": "none"}, "notes_on_the_results": {"notes": ["Two bands meet at the valence top, to within 5 meV.", "The remaining notes are on the crystal's structure and ground state.", "The crystal lies 55 meV per atom above another structure of this formula, a measured one (COD 9008840) in space group F-43m."]}, "run_times": {"this_property": ["r²SCAN+rVV10 single point with band energies, 2 runs (8 atoms, 45 k-points): 9 s (bands at 30 k-points) and 13 s (bands at 40 k-points) on 4 vCPUs (AMD EPYC).", "r²SCAN+rVV10 single point with band energies, 4 runs (8 atoms, 45 k-points): from 9 s (bands at 99 k-points) to 14 s (bands at 320 k-points) on 16 vCPUs (AMD EPYC), summing to 45 s.", "BoltzTraP2, band interpolation and Boltzmann transport (8 atoms, 5 bands, 256 irreducible k-points): 6 s on 4 vCPUs (AMD EPYC).", "Together these used 14 vCPU-minutes."]}}